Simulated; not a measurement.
{"series": "Guests in place of Si at the coincidence interface of B20 CoSi(001) with Ru(0001)", "what_changes": "the guest", "about": "These values are gathered from the members' own records, and the series may have further members that aren't given here. A pair of members is compared in the methods that have both. The methods disagree on it if two put it in opposite orders, each by more than any stated margin, and it's otherwise too close to tell if one is within that margin. Signs are counted likewise. A percentage is null where the mean size is within the margin. Agreement between methods doesn't show that they're right.", "quantities": [{"quantity": "segregation energy, in eV: the guest's lowest form at the interface less its lowest in the bulk, so negative where it's bound", "methods_and_checks": [{"for": ["S in place of Si", "Cl in place of Si"], "about": "r²SCAN relaxations, from a learned potential's search, with the other methods as single points on those structures, scaled to their own lattices. They're at 0 K, with one guest in a small periodic cell. A guest is kept to its named sort of site, in the bulk too, though it may prefer another. In our tests on 6 cases at interfaces, twice the area moved the lowest segregation energy by 0.04 eV on average (8% of the mean size, and at most 0.11 eV), and the change in the work of separation by 0.07 eV on average (8% of the mean size, and at most 0.18 eV). Harder searches on other potentials found a form over 0.05 eV lower, in the bulk or at the interface, in none of 20 random cases, and on the faces in 4 of 20. None of those tests had a compound wire or SiO2. Too few measurements could be compared to pass or fail our segregation energies at interfaces. Against the only one, a loosely measured enthalpy at Al's interface with Al₂O₃, r²SCAN bound the guest too weakly, by 57% of the measured size."}, {"for": ["Co in place of Si"], "about": "r²SCAN relaxations, from a learned potential's search, with the other methods as single points on those structures, scaled to their own lattices. They're at 0 K, with one guest in a small periodic cell. A guest is kept to its named sort of site, in the bulk too, though it may prefer another. In our tests on 6 cases at interfaces, twice the area moved the lowest segregation energy by 0.04 eV on average (8% of the mean size, and at most 0.11 eV), and the change in the work of separation by 0.07 eV on average (8% of the mean size, and at most 0.18 eV). Harder searches on other potentials found a form over 0.05 eV lower, in the bulk or at the interface, in none of 20 random cases, and on the faces in 4 of 20. None of those tests had a compound wire or SiO2. Too few measurements could be compared to pass or fail our segregation energies at interfaces. Against the only one, a loosely measured enthalpy at Al's interface with Al₂O₃, r²SCAN bound the guest too weakly, by 57% of the measured size."}], "members": [{"member": "S in place of Si", "note": "r²SCAN gives CoSi moments here that are probably that functional's error, and which have moved its values at such interfaces by up to about 30%. So the other methods are the better guide. In r²SCAN, at the interface, the cell without the guest is magnetic, which may be an artefact.", "r²SCAN": -1.2, "PBEsol": -1.09, "RPBE": -1.06}, {"member": "Cl in place of Si", "note": "r²SCAN gives CoSi moments here that are probably that functional's error, and which have moved its values at such interfaces by up to about 30%. So the other methods are the better guide. In r²SCAN, at the interface, the final single point has forces of up to 0.38 eV/Å, so the form may lie somewhat lower. In r²SCAN, at the interface, the cell without the guest is magnetic, which may be an artefact.", "r²SCAN": -1.71, "PBEsol": -1.3, "RPBE": -1.35}, {"member": "Co in place of Si", "note": "r²SCAN gives CoSi moments here that are probably that functional's error, and which have moved its values at such interfaces by up to about 30%. So the other methods are the better guide. In r²SCAN, at the interface, the cell without the guest is magnetic, which may be an artefact.", "r²SCAN": -0.73, "PBEsol": -0.52, "RPBE": -0.49}], "agreement": {"margin": 0.05, "PBEsol against r²SCAN": {"on_each_member's_sign": {"agree": 3, "disagree": 0}, "on_each_pair's_order": {"agree": 3, "disagree": 0}, "mean_difference": 0.243, "mean_absolute_difference_as_percent_of_the_mean_size": 20.1, "mean_absolute_difference_in_changes_between_members_as_percent_of_their_mean_size": 30.6}, "RPBE against r²SCAN": {"on_each_member's_sign": {"agree": 3, "disagree": 0}, "on_each_pair's_order": {"agree": 3, "disagree": 0}, "mean_difference": 0.247, "mean_absolute_difference_as_percent_of_the_mean_size": 20.3, "mean_absolute_difference_in_changes_between_members_as_percent_of_their_mean_size": 22.4}}}, {"quantity": "change in the ideal work of separation, in eV for each guest, when the interface is parted into two free faces, with the guest on the face of the wire", "methods_and_checks": [{"for": ["S in place of Si", "Cl in place of Si"], "about": "r²SCAN relaxations, from a learned potential's search, with the other methods as single points on those structures, scaled to their own lattices. They're at 0 K, with one guest in a small periodic cell. A guest is kept to its named sort of site, in the bulk too, though it may prefer another. In our tests on 6 cases at interfaces, twice the area moved the lowest segregation energy by 0.04 eV on average (8% of the mean size, and at most 0.11 eV), and the change in the work of separation by 0.07 eV on average (8% of the mean size, and at most 0.18 eV). Harder searches on other potentials found a form over 0.05 eV lower, in the bulk or at the interface, in none of 20 random cases, and on the faces in 4 of 20. None of those tests had a compound wire or SiO2. This sort missed its lab check, of the sign of a guest's effect on adhesion. With the guest in the lowest form that counted on either face, r²SCAN (in some cases r²SCAN+rVV10) had the right sign in 12 of 13 cases where it lowers a measured adhesion, and in 6 of 11 where it raises one (3 of 11 before we found values on oxides' faces unsound, and stopped counting them). With the guest kept on the wire's face those were 9 of 13 and 9 of 11. Most of the measurements are loose, and a bare face can be far more reactive than a real one."}, {"for": ["Co in place of Si"], "about": "r²SCAN relaxations, from a learned potential's search, with the other methods as single points on those structures, scaled to their own lattices. They're at 0 K, with one guest in a small periodic cell. A guest is kept to its named sort of site, in the bulk too, though it may prefer another. In our tests on 6 cases at interfaces, twice the area moved the lowest segregation energy by 0.04 eV on average (8% of the mean size, and at most 0.11 eV), and the change in the work of separation by 0.07 eV on average (8% of the mean size, and at most 0.18 eV). Harder searches on other potentials found a form over 0.05 eV lower, in the bulk or at the interface, in none of 20 random cases, and on the faces in 4 of 20. None of those tests had a compound wire or SiO2. This sort missed its lab check, of the sign of a guest's effect on adhesion. With the guest in the lowest form that counted on either face, r²SCAN (in some cases r²SCAN+rVV10) had the right sign in 12 of 13 cases where it lowers a measured adhesion, and in 6 of 11 where it raises one (3 of 11 before we found values on oxides' faces unsound, and stopped counting them). With the guest kept on the wire's face those were 9 of 13 and 9 of 11. Most of the measurements are loose, and a bare face can be far more reactive than a real one."}], "members": [{"member": "S in place of Si", "note": "r²SCAN gives CoSi moments here that are probably that functional's error, and which have moved its values at such interfaces by up to about 30%. So the other methods are the better guide. In r²SCAN, at the interface, the cell without the guest is magnetic, which may be an artefact. In r²SCAN and RPBE, on the faces, the cell without the guest is magnetic, which may be an artefact. The clean CoSi parts more easily within itself, so this isn't where the joint would break, and its own atoms may also gain by staying on the other face.", "r²SCAN": -1.31, "PBEsol": -1.07, "RPBE": -1.27}, {"member": "Cl in place of Si", "note": "r²SCAN gives CoSi moments here that are probably that functional's error, and which have moved its values at such interfaces by up to about 30%. So the other methods are the better guide. In r²SCAN, at the interface, the final single point has forces of up to 0.38 eV/Å, so the form may lie somewhat lower. In r²SCAN, at the interface, the cell without the guest is magnetic, which may be an artefact. In r²SCAN and RPBE, on the faces, the cell without the guest is magnetic, which may be an artefact. The clean CoSi parts more easily within itself, so this isn't where the joint would break, and its own atoms may also gain by staying on the other face.", "r²SCAN": -3.62, "PBEsol": -3.16, "RPBE": -3.42}, {"member": "Co in place of Si", "note": "r²SCAN gives CoSi moments here that are probably that functional's error, and which have moved its values at such interfaces by up to about 30%. So the other methods are the better guide. In r²SCAN, at the interface, the cell without the guest is magnetic, which may be an artefact. In r²SCAN and RPBE, on the faces, the cell without the guest is magnetic, which may be an artefact. The clean CoSi parts more easily within itself, so this isn't where the joint would break, and its own atoms may also gain by staying on the other face.", "r²SCAN": 0.33, "PBEsol": 0.18, "RPBE": 0.11}], "agreement": {"margin": 0.05, "PBEsol against r²SCAN": {"on_each_member's_sign": {"agree": 3, "disagree": 0}, "on_each_pair's_order": {"agree": 3, "disagree": 0}, "mean_difference": 0.183, "mean_absolute_difference_as_percent_of_the_mean_size": 16.2, "mean_absolute_difference_in_changes_between_members_as_percent_of_their_mean_size": 15.4}, "RPBE against r²SCAN": {"on_each_member's_sign": {"agree": 3, "disagree": 0}, "on_each_pair's_order": {"agree": 3, "disagree": 0}, "mean_difference": 0.00667, "mean_absolute_difference_as_percent_of_the_mean_size": 8.7, "mean_absolute_difference_in_changes_between_members_as_percent_of_their_mean_size": 10.6}}}, {"quantity": "change in the ideal work of separation, in eV for each guest, when the interface is parted into two free faces, with the guest on the face of the other material", "methods_and_checks": [{"for": ["S in place of Si", "Cl in place of Si"], "about": "r²SCAN relaxations, from a learned potential's search, with the other methods as single points on those structures, scaled to their own lattices. They're at 0 K, with one guest in a small periodic cell. A guest is kept to its named sort of site, in the bulk too, though it may prefer another. In our tests on 6 cases at interfaces, twice the area moved the lowest segregation energy by 0.04 eV on average (8% of the mean size, and at most 0.11 eV), and the change in the work of separation by 0.07 eV on average (8% of the mean size, and at most 0.18 eV). Harder searches on other potentials found a form over 0.05 eV lower, in the bulk or at the interface, in none of 20 random cases, and on the faces in 4 of 20. None of those tests had a compound wire or SiO2. This sort missed its lab check, of the sign of a guest's effect on adhesion. With the guest in the lowest form that counted on either face, r²SCAN (in some cases r²SCAN+rVV10) had the right sign in 12 of 13 cases where it lowers a measured adhesion, and in 6 of 11 where it raises one (3 of 11 before we found values on oxides' faces unsound, and stopped counting them). With the guest kept on the wire's face those were 9 of 13 and 9 of 11. Most of the measurements are loose, and a bare face can be far more reactive than a real one."}, {"for": ["Co in place of Si"], "about": "r²SCAN relaxations, from a learned potential's search, with the other methods as single points on those structures, scaled to their own lattices. They're at 0 K, with one guest in a small periodic cell. A guest is kept to its named sort of site, in the bulk too, though it may prefer another. In our tests on 6 cases at interfaces, twice the area moved the lowest segregation energy by 0.04 eV on average (8% of the mean size, and at most 0.11 eV), and the change in the work of separation by 0.07 eV on average (8% of the mean size, and at most 0.18 eV). Harder searches on other potentials found a form over 0.05 eV lower, in the bulk or at the interface, in none of 20 random cases, and on the faces in 4 of 20. None of those tests had a compound wire or SiO2. This sort missed its lab check, of the sign of a guest's effect on adhesion. With the guest in the lowest form that counted on either face, r²SCAN (in some cases r²SCAN+rVV10) had the right sign in 12 of 13 cases where it lowers a measured adhesion, and in 6 of 11 where it raises one (3 of 11 before we found values on oxides' faces unsound, and stopped counting them). With the guest kept on the wire's face those were 9 of 13 and 9 of 11. Most of the measurements are loose, and a bare face can be far more reactive than a real one."}], "members": [{"member": "S in place of Si", "note": "r²SCAN gives CoSi moments here that are probably that functional's error, and which have moved its values at such interfaces by up to about 30%. So the other methods are the better guide. In r²SCAN, at the interface, the cell without the guest is magnetic, which may be an artefact. In r²SCAN and RPBE, on the faces, the cell without the guest is magnetic, which may be an artefact. The clean CoSi parts more easily within itself, so this isn't where the joint would break, and its own atoms may also gain by staying on the other face.", "r²SCAN": -1.88, "PBEsol": -0.98, "RPBE": -1.62}, {"member": "Cl in place of Si", "note": "r²SCAN gives CoSi moments here that are probably that functional's error, and which have moved its values at such interfaces by up to about 30%. So the other methods are the better guide. In r²SCAN, at the interface, the final single point has forces of up to 0.38 eV/Å, so the form may lie somewhat lower. In r²SCAN, at the interface, the cell without the guest is magnetic, which may be an artefact. In r²SCAN and RPBE, on the faces, the cell without the guest is magnetic, which may be an artefact. The clean CoSi parts more easily within itself, so this isn't where the joint would break, and its own atoms may also gain by staying on the other face.", "r²SCAN": -3.63, "PBEsol": -2.87, "RPBE": -3.28}, {"member": "Co in place of Si", "note": "r²SCAN gives CoSi moments here that are probably that functional's error, and which have moved its values at such interfaces by up to about 30%. So the other methods are the better guide. In r²SCAN, at the interface, the cell without the guest is magnetic, which may be an artefact. In r²SCAN and RPBE, on the faces, the cell without the guest is magnetic, which may be an artefact. The clean CoSi parts more easily within itself, so this isn't where the joint would break, and its own atoms may also gain by staying on the other face.", "r²SCAN": 1.93, "PBEsol": 2.2, "RPBE": 1.67}], "agreement": {"margin": 0.05, "PBEsol against r²SCAN": {"on_each_member's_sign": {"agree": 3, "disagree": 0}, "on_each_pair's_order": {"agree": 3, "disagree": 0}, "mean_difference": 0.643, "mean_absolute_difference_as_percent_of_the_mean_size": 25.9, "mean_absolute_difference_in_changes_between_members_as_percent_of_their_mean_size": 11.3}, "RPBE against r²SCAN": {"on_each_member's_sign": {"agree": 3, "disagree": 0}, "on_each_pair's_order": {"agree": 3, "disagree": 0}, "mean_difference": 0.117, "mean_absolute_difference_as_percent_of_the_mean_size": 11.7, "mean_absolute_difference_in_changes_between_members_as_percent_of_their_mean_size": 11.0}}}]}